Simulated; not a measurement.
{"formula": "BaTbAgTe3", "space_group": "Cmcm", "property": "relaxed structure and formation energy", "method": {"name": "r²SCAN+rVV10", "program": "our DFT code", "known_error": "On compounds with a large volume per atom in our tests, it missed measured formation enthalpies by 0.06 eV per atom and volumes by 1.7% on average. Its competing phases and elements may have used any of our builds. Put on one zero, their energies agreed within 0.13 meV per atom in nine of ten, but about one magnetic run in fifty ended in another state."}, "notes": ["A learned potential took the relaxation's first steps, and DFT finished it. No distortion of lower symmetry was looked for, except any that an order of spins or orbitals brings, so the crystal may be unstable against one.", "The values with spin–orbit coupling rest on a further run, with no atom moved. All the others leave it out. In our tests on six compounds, our DFT code and VASP differed by 0.01 eV per atom on average in the coupling's effect on the formation energy.", "The hull is built from a list of measured and predicted phases of these elements, in the same method. Most of those were relaxed by a learned potential and then loosely by DFT, which in a few left the potential's cell as it was.", "A label such as Te1 counts that element's sites, in the structure's order.", "Our list of phases has no other structure of this formula, so none was compared.", "The relaxed crystal is itself among the listed phases, one from the Materials Project.", "Tb is calculated as trivalent, with its 4f electrons held in the core, so their moment and levels are left out. Its PAW file is pslibrary's, regenerated with an added f projector that was set by agreement with VASP.", "Holding 4f in the core leaves false steps in formation energy from one lanthanide to the next. The energy above the hull mostly cancels these steps. A frozen 4f shell overstates the lanthanides' contraction. In our r²SCAN tests against measured cells, insulators' volumes were typically 2% too large with Pr or Nd and 1 to 2% too small with Dy to Tm, against 0.5% too large with Y, La or Lu.", "r²SCAN+rVV10 puts Cu's and Ag's filled d levels too high, so such a compound's gap is typically 0.6 to 1.1 eV too narrow, and can close.", "With spin–orbit coupling a gap in r²SCAN+rVV10 is usually too narrow, so it needn't be nearer the real one than the gap without.", "Its values with spin–orbit coupling are our DFT code's without it, plus the changes that VASP finds in r²SCAN, since our DFT code can't add it with our PAW files that hold 4f electrons in the core."], "values": {"formation_energy_eV_per_atom": -1.496, "energy_above_hull_meV_per_atom": 0, "band_gap_eV": 0.97, "gap_is_direct": false, "least_direct_gap_eV": 1.28, "density_g_per_cm3": 6.79, "volume_Å3_per_atom": 32.08, "magnetic_order_without_4f_moments": "none", "formation_energy_with_spin_orbit_eV_per_atom": -1.482, "band_gap_with_spin_orbit_eV": 0.73, "least_direct_gap_with_spin_orbit_eV": 1.09, "dimensions_of_bonding": 3, "is_polar": false, "nearest_neighbours_Å": {"Ag–Te": 2.78, "Tb–Te": 3.1, "Ba–Te": 3.46}, "neighbours": {"Ag": "4 Te (2 at 2.78 and 2 at 2.80 Å) and 4 Tb at 3.67 Å [AgTe₄ tetrahedron]", "Ba": "8 Te (2 at 3.46, 4 at 3.56 and 2 at 3.85 Å)", "Tb": "6 Te (2 at 3.10 and 4 at 3.13 Å) and 4 Ag at 3.67 Å [TbTe₆ octahedron, angles 85 to 95°]", "Te1": "2 Ag at 2.80 Å (107° apart), 2 Tb at 3.10 Å and 2 Ba at 3.46 Å", "Te2": "1 Ag at 2.78 Å, 2 Tb at 3.13 Å and 3 Ba (2 at 3.56 and 1 at 3.85 Å)"}, "shortest_distances_of_other_pairs_Å": {"Ag–Ba": 3.91}, "lowest_mixture_of_other_formulas": [{"formula": "BaTb2Te4", "space_group": "Pnma", "share_of_atoms": 0.583, "formation_energy_eV_per_atom": -1.846, "structure_is_from": "the Materials Project"}, {"formula": "BaAg2Te2", "space_group": "Pnma", "share_of_atoms": 0.417, "formation_energy_eV_per_atom": -0.917, "structure_is_from": "the Materials Project"}], "energy_above_that_mixture_meV_per_atom": -36}, "structure": {"cell": {"a": 4.503, "b": 14.973, "c": 11.418}, "sites": [["Ag", "4c", 0, 0.4686, 0.25], ["Ba", "4c", 0, 0.755, 0.25], ["Tb", "4a", 0, 0, 0], ["Te", "4c", 0, 0.0799, 0.25], ["Te", "8f", 0, 0.3606, 0.0515]], "relaxed_in": "r²SCAN+rVV10", "before_relaxation": {"source": "a calculated one from the Open Quantum Materials Database", "space_group": "Cmcm", "cell": {"a": 4.527, "b": 15.102, "c": 11.505}, "sites": [["Ag", "4c", 0, 0.4685, 0.25], ["Ba", "4c", 0, 0.7553, 0.25], ["Tb", "4a", 0, 0, 0], ["Te", "4c", 0, 0.0802, 0.25], ["Te", "8f", 0, 0.3606, 0.051]]}}, "notes_on_the_results": {"notes": ["Through its 4 Te, Ag shares edges with 3 Ba and 4 Tb, and corners with 2 Ag (Ag–Te–Ag 107°) and 4 Ba. Through its 8 Te, Ba shares faces with 2 Ba, edges with 3 Ag, 4 Ba and 6 Tb, and corners with 4 Ag and 4 Tb. Through its 6 Te, Tb shares edges with 4 Ag, 6 Ba and 2 Tb, and corners with 4 Ba and 2 Tb (Tb–Te–Tb 135°).", "The formation energy is relative to fcc Ag, bcc Ba, hcp Tb (taken without spin, though weak 5d moments would lower that metal by about 20 meV per atom in r²SCAN with 4f frozen) and trigonal Te.", "No moments survive from a start with parallel spins.", "The band gap is indirect, from Γ to the zone-boundary point k = (0, 1, 0). The least direct gap lies at the zone-boundary point k = (0, 1, 0). Here k is in the reciprocal axes of the conventional cell.", "In VASP's r²SCAN, the gap with spin–orbit coupling is 0.77 eV, against 1.01 eV without it. Its band edges weren't searched for again with spin–orbit coupling, so its gap with that may be too wide."]}, "run_times": {"relaxation_and_ground_state": ["Our DFT code, r²SCAN+rVV10 single point, 2 runs (12 atoms): 21 s (24 k-points, spin-polarised) and 26 s (120 k-points) on 4 vCPUs (AMD EPYC).", "Our DFT code, r²SCAN+rVV10 relaxation (12 atoms, 81 k-points, 5 steps): 16 s on 16 vCPUs (AMD EPYC).", "Our DFT code, r²SCAN+rVV10 single point with band energies, 2 runs (12 atoms, 81 k-points): 10 s (bands at 16 k-points) and 13 s (bands at 82 k-points) on 16 vCPUs (AMD EPYC)."]}}